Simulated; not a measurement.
{"material": "amorphous Sb₁₃P₁₁Te₇₆", "family": "selector and phase-change alloys", "design": {"base": "Te", "second": "Sb", "second_percent": 13, "third": "P", "third_percent": 11, "fourth": null, "fourth_percent": 0}, "nominal_atomic_percent": {"P": 11.0, "Sb": 13.0, "Te": 76.0}, "method": "One cell of this glass, which learned potentials quenched from the melt and DFT then relaxed. One cell's values scatter about the glass's. The melts were cooled under a load, which was chosen to bring six trial glasses near their measured densities. So fast a quench leaves more disorder than a real glass has, and the composition may really crystallise or unmix. VASP then calculated the cells in r²SCAN+rVV10 at one k-point, without spin. A cell counts as relaxed if no force is over 0.15 eV/Å. A learned potential proposes how the ions follow a strain or a field, and directions in which it slides are pinned. That can leave one cell's modulus a fifth too high. The moduli are Voigt's averages, an upper bound. Neighbours are counted within 0.4 Å of the sum of their covalent radii but not across four-membered rings, and their means are over the atoms. The mean bond length averages each kind of bond's median. The formation energy is from the elements' crystals and molecules, whose runs had their own cutoff and k-meshes, with no correction. The electrons' responses are plain r²SCAN's. The spectrum is of independent electrons on a finer mesh, with the empty bands raised by HSE06's shift. Tauc's line is fitted where α is 100,000 to 400,000 per cm. The index is at 1550 nm, from that spectrum alone. The index leaves out the defects' absorption, below the Tauc gap or under 0.25 eV in r²SCAN. A nearly gapless cell's index can be a fifth from the others'.", "check_against_measurements": {"summary": "Against measurements on chalcogenide films and glasses, this method's mean error, and its root-mean-square error in a change, were: density 3% low and 4% (32 cases, and 1 with no value); Young's modulus 14% low and 20% (32 cases); index 7% high and 11% (18 cases); dielectric constant κ 4% high and 24% (8 cases, and 2 with no value); Tauc gap 22% low and 29% (27 cases). Over amorphous materials of all sorts, they were 1% high and 2% for 50 bond lengths, and 1% high and 13% for 53 coordination numbers. Between like materials the Tauc gap did no better than predicting no change. There were too few cases to judge dielectric constant κ. No formation energy or thermal conductivity was compared.", "properties": {"density": {"bar": "met", "least_change_taken_as_resolved": "10%"}, "Young's modulus": {"bar": "missed, with an error in a change of 20%, against a bar of 13% and 44% for predicting no change", "least_change_taken_as_resolved": "22%"}, "refractive index": {"bar": "missed, with an error in a change of 11%, against a bar of 3.5% and 22% for predicting no change", "least_change_taken_as_resolved": "13%"}, "mean bond length": {"bar": "missed, with an error in a change of 2.7% among films, against a bar of 2% and 22% for predicting no change", "least_change_taken_as_resolved": "4%"}, "mean coordination number": {"bar": "missed, with an error in a change of 13% (15% among films), against a bar of 10% and 69% for predicting no change", "least_change_taken_as_resolved": "17%"}}, "failed": {"Tauc gap, between like materials": "an error in a change of 29%, against a bar of 9% and 24% for predicting no change"}}, "atoms_in_the_cell": {"P": 11, "Sb": 13, "Te": 76}, "density_g_per_cm3": 5.62, "youngs_modulus_gpa": 21.419, "mean_coordination": 2.52, "mean_bond_length_angstrom": 2.787, "formation_energy_ev_per_atom": 0.093, "bulk_modulus_gpa": 15.987, "shear_modulus_gpa": 8.388, "failures": [], "structure_from_the_learned_potential": {"cubic_cell_side_angstrom": 14.806, "positions_angstrom": {"P": [[11.861, 1.119, 12.341], [13.154, 14.312, 13.214], [11.579, 2.009, 14.397], [11.485, 7.369, 2.36], [13.104, 0.51, 0.396], [3.683, 14.52, 11.448], [13.553, 2.528, 11.963], [0.389, 1.215, 12.698], [13.25, 3.52, 14.029], [14.758, 2.012, 14.733], [7.182, 14.368, 10.062]], "Sb": [[0.649, 13.828, 1.772], [14.77, 9.725, 4.371], [14.436, 5.897, 11.169], [10.437, 12.052, 8.547], [2.262, 12.776, 8.367], [4.167, 4.742, 10.393], [1.411, 1.737, 9.068], [7.988, 11.013, 11.706], [6.427, 4.426, 2.081], [10.018, 10.834, 4.291], [11.179, 7.498, 6.272], [10.06, 2.421, 9.785], [7.651, 6.509, 12.457]], "Te": [[6.678, 2.646, 7.185], [8.297, 10.738, 1.078], [1.798, 8.539, 2.533], [13.346, 13.166, 3.985], [4.196, 0.505, 9.134], [9.456, 7.844, 3.896], [14.426, 8.544, 12.295], [7.029, 13.831, 3.723], [5.707, 3.306, 14.351], [10.949, 5.325, 11.974], [9.894, 9.497, 13.794], [0.055, 13.882, 9.974], [5.629, 13.91, 6.224], [3.956, 5.961, 2.134], [2.323, 6.931, 10.08], [9.052, 2.259, 2.6], [6.135, 8.829, 0.824], [8.298, 0.186, 0.745], [7.49, 8.235, 6.379], [0.493, 10.545, 8.268], [6.779, 12.618, 14.03], [13.558, 3.095, 9.184], [13.218, 6.989, 4.281], [3.276, 14.272, 0.469], [5.214, 1.734, 2.744], [10.696, 5.087, 1.723], [12.746, 8.182, 0.158], [2.846, 4.051, 7.909], [0.129, 6.681, 1.213], [7.987, 6.703, 0.63], [10.492, 13.165, 1.166], [2.308, 2.745, 12.097], [7.786, 10.953, 6.044], [0.626, 11.129, 0.438], [0.804, 12.395, 12.326], [4.413, 6.365, 6.219], [6.294, 12.072, 9.583], [11.603, 12.333, 13.512], [3.378, 0.776, 5.091], [4.197, 11.356, 6.33], [2.049, 9.067, 6.503], [11.548, 1.493, 3.49], [0.994, 1.675, 3.413], [8.639, 3.821, 12.999], [7.27, 3.047, 10.017], [13.411, 7.385, 8.541], [11.894, 10.472, 6.374], [11.313, 8.772, 11.014], [9.624, 13.794, 4.685], [12.798, 10.97, 2.327], [7.735, 4.76, 5.78], [3.423, 11.96, 11.329], [2.791, 2.35, 1.353], [4.036, 11.116, 3.149], [1.589, 12.31, 4.033], [13.721, 3.645, 6.371], [10.582, 4.437, 6.041], [12.499, 11.287, 10.345], [1.319, 4.983, 13.5], [0.24, 6.14, 6.713], [2.962, 4.77, 4.441], [4.981, 5.827, 13.28], [6.594, 6.08, 9.511], [9.373, 13.627, 11.098], [5.431, 8.73, 9.439], [10.545, 5.092, 8.988], [6.021, 0.055, 12.313], [3.449, 11.367, 0.275], [0.987, 0.03, 6.661], [11.924, 14.348, 7.775], [9.534, 1.007, 7.418], [8.901, 8.986, 9.644], [5.697, 9.006, 12.255], [2.484, 8.623, 12.382], [5.758, 7.706, 4.129], [13.064, 3.667, 2.428]]}}, "structure_relaxed_by_dft": {"cubic_cell_side_angstrom": 15.087, "positions_angstrom": {"P": [[12.101, 1.233, 12.622], [13.433, 14.723, 13.445], [11.95, 2.139, 14.717], [11.744, 7.508, 2.555], [13.578, 0.699, 0.329], [3.682, 14.729, 11.856], [13.813, 2.573, 12.116], [0.446, 1.355, 12.88], [13.524, 3.643, 14.15], [0.058, 2.23, 14.874], [7.403, 14.61, 10.615]], "Sb": [[0.482, 13.992, 1.878], [15.049, 9.984, 4.427], [15.078, 6.001, 11.369], [10.694, 12.312, 8.645], [2.164, 12.917, 8.788], [4.039, 4.935, 10.242], [1.528, 1.702, 9.137], [8.032, 11.149, 11.964], [6.37, 4.377, 2.025], [10.224, 11.08, 4.382], [11.467, 7.64, 6.48], [9.6, 2.31, 9.982], [7.794, 6.498, 12.891]], "Te": [[7.101, 2.691, 6.493], [8.543, 10.893, 1.001], [1.818, 8.7, 2.649], [13.449, 13.447, 3.919], [4.238, 0.313, 9.513], [9.617, 8.068, 4.07], [14.568, 8.569, 12.518], [7.118, 14.28, 3.901], [5.545, 3.48, 14.517], [11.079, 4.898, 12.494], [10.045, 9.847, 13.885], [0.06, 14.282, 10.217], [5.672, 14.351, 6.423], [4.03, 6.091, 2.214], [2.296, 7.205, 10.152], [9.177, 2.358, 2.533], [6.382, 9.008, 0.896], [8.429, 0.12, 0.744], [7.61, 8.519, 6.385], [0.433, 10.67, 8.503], [6.978, 12.805, 14.44], [14.042, 3.15, 9.05], [13.46, 7.166, 4.417], [3.253, 14.468, 0.543], [5.167, 1.851, 2.743], [10.917, 5.202, 1.975], [13.049, 8.254, 0.345], [3.377, 3.623, 7.804], [0.181, 6.836, 1.281], [8.131, 6.869, 0.669], [10.703, 13.676, 1.315], [2.343, 2.861, 12.17], [7.852, 11.236, 5.941], [1.285, 10.694, 14.929], [0.79, 12.628, 12.797], [4.5, 6.198, 6.284], [6.269, 12.53, 9.843], [11.943, 12.812, 14.036], [3.442, 0.656, 5.197], [4.229, 11.477, 6.611], [2.229, 9.343, 6.802], [11.556, 1.684, 3.649], [0.89, 1.412, 3.259], [8.538, 3.784, 13.246], [6.989, 3.164, 9.231], [13.624, 7.378, 8.649], [12.109, 10.81, 6.51], [11.568, 9.052, 11.045], [9.766, 14.071, 4.654], [13.253, 11.095, 2.378], [8.248, 5.008, 5.557], [3.377, 12.202, 11.707], [2.68, 2.363, 1.3], [4.079, 11.343, 3.67], [1.548, 12.51, 4.157], [14.36, 3.813, 6.409], [10.936, 4.654, 6.323], [12.738, 11.577, 10.474], [1.478, 5.09, 13.711], [0.436, 6.358, 6.893], [2.862, 4.907, 4.396], [5.072, 6.091, 13.43], [6.441, 6.355, 9.419], [9.521, 13.632, 11.514], [5.495, 9.015, 9.754], [10.958, 4.787, 9.523], [6.004, 0.018, 12.774], [3.804, 11.682, 0.593], [1.182, 15.045, 6.82], [12.152, 14.743, 8.359], [9.809, 0.973, 7.525], [9.055, 9.33, 9.859], [5.565, 9.127, 12.555], [2.328, 8.894, 12.8], [5.8, 7.724, 4.244], [13.215, 3.635, 2.272]]}}, "run_times": ["melt and quench on a learned NEP in LAMMPS, and an anneal on PET-MAD-S 1.6, 6 runs (100 atoms): 860 to 1,432 s each on 4 vCPUs (AMD EPYC).", "r²SCAN+rVV10 relaxation in VASP, 6 runs (100 atoms): 1,136 to 4,174 s each on 16 vCPUs (AMD EPYC).", "a step, with no result, 4 runs: 126 to 144 s each on 16 vCPUs (AMD EPYC, Intel Xeon).", "r²SCAN+rVV10 elastic constants in VASP, 6 runs (100 atoms): 1,254 to 1,994 s each on 16 vCPUs (AMD EPYC, Intel Xeon).", "HSE06 levels in VASP, 4 runs (100 atoms): 228 to 272 s each on 16 vCPUs (AMD EPYC, Intel Xeon).", "r²SCAN optical spectrum in VASP, 4 runs (100 atoms): 625 to 1,184 s each on 16 vCPUs (AMD EPYC, Intel Xeon)."]}